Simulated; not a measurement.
{"material": "amorphous Ge₈₄Al₁₆ oxide", "nominal_atomic_percent": {"Al": 5.48, "Ge": 28.77, "O": 65.75}, "how_its_cells_were_made": "The learned potential PET-MAD-S 1.6 cooled 6 melts of about 101 atoms (starting temperature 3300 to 3700 K) at 72 to 82 K/ps, with its pressure corrected to DFT's, to 45% of their starting temperature, and then to 300 K in a few ps. VASP, in r²SCAN+rVV10 without spin, then relaxed each glass's atoms and volume at 0 K. Springs kept the hot anions from pairing. So fast a quench leaves more disorder than a real glass has, and the composition may really crystallise or unmix.", "cell": "Number 5 of 6. One cell's values scatter about the glass's.", "atoms_in_the_cell": {"Al": 6, "Ge": 29, "O": 67}, "structure": {"method": "A learned potential's quench, last relaxed in r²SCAN+rVV10 by our DFT code.", "cubic_cell_side_angstrom": 11.588, "positions_angstrom": {"Al": [[9.32, 1.19, 1.49], [8.12, 3.88, 8.07], [1.5, 6.75, 11.14], [5.56, 0.7, 10.87], [6.51, 9.55, 0.59], [6.24, 1.08, 1.71]], "Ge": [[5.77, 5.94, 9.15], [0.39, 2.52, 2.35], [4.55, 6.92, 0.1], [3.46, 2.38, 9.47], [3.32, 0.12, 7.65], [10.41, 9.62, 7.94], [6.01, 1.74, 8.09], [1.31, 3.62, 11.38], [2.71, 10.71, 4.68], [1.93, 9.33, 9.02], [11.56, 10.6, 3.01], [4.37, 8.16, 4.76], [0.35, 5.61, 5.39], [4.7, 1.54, 4.19], [9.16, 10.15, 4.95], [4.18, 5.43, 3.03], [7.21, 8.48, 3.31], [9.8, 5.02, 1.76], [10.04, 4.18, 10.43], [8.03, 1.93, 10.84], [7.18, 5.19, 3.44], [8.97, 10.28, 10.54], [9.19, 4.0, 5.34], [2.3, 3.46, 4.56], [4.19, 7.52, 7.89], [0.08, 7.34, 2.73], [7.84, 1.28, 4.41], [11.01, 6.66, 8.5], [0.25, 9.33, 0.19]], "O": [[7.43, 9.59, 10.7], [1.64, 4.49, 5.8], [0.07, 6.51, 6.85], [5.54, 5.68, 10.89], [8.7, 3.14, 9.67], [1.62, 9.49, 10.75], [3.28, 10.45, 8.85], [4.88, 1.72, 2.49], [5.05, 0.47, 7.37], [4.71, 8.35, 6.44], [5.64, 4.46, 3.12], [1.1, 5.25, 0.26], [2.51, 7.96, 8.11], [2.55, 1.6, 8.18], [7.9, 11.35, 5.24], [3.11, 7.16, 10.76], [2.36, 11.11, 6.33], [10.54, 4.86, 4.65], [7.7, 4.92, 5.08], [11.16, 4.02, 2.06], [10.17, 5.24, 9.04], [2.88, 9.0, 4.36], [8.38, 4.35, 2.51], [9.47, 3.96, 7.01], [10.27, 10.04, 6.26], [4.21, 6.46, 4.44], [5.85, 11.24, 0.68], [5.31, 8.36, 0.61], [0.98, 6.48, 3.96], [3.85, 6.24, 1.56], [2.62, 3.66, 10.23], [9.08, 2.62, 0.51], [7.3, 2.51, 7.32], [0.51, 7.16, 9.75], [8.88, 0.29, 11.46], [4.25, 11.44, 4.35], [0.25, 10.64, 1.29], [1.58, 2.46, 1.07], [7.21, 5.23, 8.6], [10.22, 9.21, 11.16], [6.29, 1.91, 4.84], [9.55, 5.3, 0.06], [10.87, 1.19, 2.22], [5.53, 7.74, 9.05], [3.96, 1.08, 10.51], [1.02, 2.45, 3.96], [1.38, 11.32, 3.74], [2.86, 4.31, 3.15], [9.89, 7.99, 8.28], [0.49, 9.96, 8.27], [9.97, 10.99, 3.63], [8.44, 8.62, 4.57], [7.07, 6.81, 2.84], [9.15, 2.39, 4.59], [7.83, 1.02, 2.56], [11.42, 3.13, 10.53], [6.49, 2.02, 0.2], [4.99, 2.98, 8.81], [9.42, 10.71, 8.91], [3.61, 2.48, 5.18], [7.59, 9.48, 1.97], [0.74, 7.76, 1.02], [6.84, 0.97, 9.6], [11.48, 8.89, 3.45], [5.65, 8.97, 3.9], [10.12, 6.64, 2.37], [4.4, 5.75, 7.99]]}}, "density": {"method": "The volume that VASP's r²SCAN+rVV10 gave after the learned potential's quench.", "known_error": "It was 4% from the measured density (root mean square) in 45 oxide glasses and dense films.", "g_per_cm3": 3.56}, "thermal_conductivity": {"method": "Calculated by the harmonic theory of Allen and Feldman, in r²SCAN+rVV10 without spin, by our plane-wave PAW DFT code. That relaxed the cell's atoms again at its volume, to 0.003 eV/Å, and found its force constants by perturbation theory, at 500 eV and Γ. They were interpolated to 4×4×4 wavevectors, with the long-ranged forces of the Born charges. A mode's diffusivity sums its couplings to the others by the heat flux, and we gave that sum's delta function a Gaussian's standard deviation of 1.1 meV, which is four spacings of the lower half of the modes. The modes have Bose–Einstein statistics, and the structure is frozen at every temperature. Anharmonicity, the long free paths of sound waves, any electrons' heat and a film's interfaces are left out.", "known_error": "It usually reads low, and it failed its check on films. For about 55 bulk oxide glasses at room temperature, it gave a median 0.8 of the measured value, and 0.65 to 1.1 for eight in ten. About a quarter of those were measured as diffusivities, which we multiplied by our own heat capacities. For 19 oxide and nitride films the median was 0.8 too, but that range was 0.5 to 1.6, and it predicted the changes between one laboratory's films no better than assuming none. In–Zn and In–Ga–Zn oxides read 0.45 to 0.75, and no oxide of Hf or Zr could be checked. Other temperatures are nearly unchecked, and the cold values can be much lower still, as Si₃N₄'s was at 100 K.", "at_300_k_w_per_m_k": 0.625, "along_x_y_and_z_at_300_k_w_per_m_k": [0.647, 0.585, 0.644], "by_temperature_w_per_m_k": {"100 K": 0.387, "150 K": 0.491, "200 K": 0.553, "250 K": 0.595, "300 K": 0.625, "400 K": 0.665, "500 K": 0.69, "600 K": 0.705}}, "dielectric_response": {"method": "Perturbation theory in r²SCAN+rVV10 by our DFT code, on a shifted 2×2×2 mesh, with the ions' part from the harmonic modes at Γ. One soft mode can dominate that part in a cell.", "known_error": "These weren't themselves checked against measurements. In 356 oxide cells both constants were a median 2% above those of a method in VASP, whose static constant erred by about 25% against measured oxides. That one was 1.6 to 1.8 times too high for five of nine films with much La or Zr, and only 0.4 to 0.6 of the four highest measured constants, those of Nb₂O₅, SrTa₂O₆, LaLuO₃ and a bismuth borate.", "electronic_dielectric_constant": 2.65, "static_dielectric_constant": 6.44, "mean_born_charges_e": {"Al": 2.68, "Ge": 3.3, "O": -1.67}}, "run_times": ["r²SCAN+rVV10 relaxation, perturbation theory with a field and Allen–Feldman sums in our DFT code (102 atoms): 780 s on 16 vCPUs (AMD EPYC)."]}